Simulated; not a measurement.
{"series": "dissociative adsorption, as the site's atoms change (reaction: SiH₂Cl₂(g) → SiHCl₂* + H*; crystal: Si; face: (001)-2×1; cover of the other sites: H; site: the two atoms of one dimer)", "what_changes": "the site's atoms", "about": "These values are gathered from the members' own records, and the series may have further members that aren't given here. A pair of members is compared in the methods that have both. The methods disagree on it if two put it in opposite orders, each by more than any stated margin, and it's otherwise too close to tell if one is within that margin. Signs are counted likewise. A percentage is null where the mean size is within the margin. Agreement between methods doesn't show that they're right.", "quantities": [{"quantity": "the barrier from the lowest earlier minimum on the surface to the saddle, in eV", "methods_and_checks": [{"for": ["at the two atoms of one dimer (bare Ge and bare Ge)", "at the two atoms of one dimer (bare Si and bare Ge)"], "about": "Plane-wave PAW DFT on slabs in the DFT code, with no zero-point terms. A learned potential proposed the structures, r²SCAN+rVV10 converged them, and any other method is a single point on those. This sort of step missed our check against measurements. Against 3 measured activation energies of hydrides' and HCl's sticking on Si(001) and Ge(001), with zero-point terms added and the lowest of our mechanisms for each, r²SCAN+rVV10 was off by 0.33 eV on average (98% of their mean size), and too low in each. On the same structures the error was 0.26 eV (77%) in HSE06-D3(BJ), 0.21 eV (62%) in rev-vdW-DF2, 0.19 eV (57%) in RPBE. An apparent activation energy of sticking is only a rough measure of the saddle's energy from the gas. RPBE has no dispersion term, so can put a state that dispersion binds, as it does a large adsorbed molecule, far too high. The methods' agreement is therefore also counted without it."}, {"for": ["at the two atoms of one dimer (bare Si and bare Si)"], "about": "Plane-wave PAW DFT on slabs in the DFT code, with no zero-point terms. A learned potential proposed the structures, r²SCAN+rVV10 converged them, and any other method is a single point on those. This sort of step missed our check against measurements. Against 3 measured activation energies of hydrides' and HCl's sticking on Si(001) and Ge(001), with zero-point terms added and the lowest of our mechanisms for each, r²SCAN+rVV10 was off by 0.33 eV on average (98% of their mean size), and too low in each. On the same structures the error was 0.26 eV (77%) in HSE06-D3(BJ), 0.21 eV (62%) in rev-vdW-DF2, 0.19 eV (57%) in RPBE. An apparent activation energy of sticking is only a rough measure of the saddle's energy from the gas. RPBE has no dispersion term, so can put a state that dispersion binds, as it does a large adsorbed molecule, far too high. The methods' agreement is therefore also counted without it. A value “on a cluster” is a hybrid's on the slab, corrected to the named method on a cluster that is cut from it, and so isn't independent of that hybrid's."}], "members": [{"member": "at the two atoms of one dimer (bare Ge and bare Ge)", "r²SCAN+rVV10": 0.46, "HSE06-D3(BJ)": 0.49, "rev-vdW-DF2": 0.57, "RPBE": 0.61, "ωB97M-V": 0.69}, {"member": "at the two atoms of one dimer (bare Si and bare Ge)", "r²SCAN+rVV10": 0.18, "HSE06-D3(BJ)": 0.2, "rev-vdW-DF2": 0.26, "RPBE": 0.32, "ωB97M-V": 0.29}, {"member": "at the two atoms of one dimer (bare Si and bare Si)", "r²SCAN+rVV10": 0.11, "CCSD(T) on a cluster": 0.2, "HSE06-D3(BJ)": 0.09, "rev-vdW-DF2": 0.17, "RPBE": 0.22, "ωB97M-V on a cluster": 0.17}], "agreement": {"margin": 0.03, "all methods but RPBE and CCSD(T) on a cluster and ωB97M-V on a cluster": {"on_each_member's_sign": {"agree": 3, "disagree": 0}, "on_each_pair's_order": {"agree": 3, "disagree": 0}}, "all methods": {"on_each_member's_sign": {"agree": 3, "disagree": 0}, "on_each_pair's_order": {"agree": 3, "disagree": 0}}, "HSE06-D3(BJ) against r²SCAN+rVV10": {"on_each_member's_sign": {"agree": 3, "disagree": 0}, "on_each_pair's_order": {"agree": 3, "disagree": 0}, "mean_difference": 0.01, "mean_absolute_difference_as_percent_of_the_mean_size": 9.3, "mean_absolute_difference_in_changes_between_members_as_percent_of_their_mean_size": 14.3}, "rev-vdW-DF2 against r²SCAN+rVV10": {"on_each_member's_sign": {"agree": 3, "disagree": 0}, "on_each_pair's_order": {"agree": 3, "disagree": 0}, "mean_difference": 0.0833, "mean_absolute_difference_as_percent_of_the_mean_size": 33.3, "mean_absolute_difference_in_changes_between_members_as_percent_of_their_mean_size": 14.3}, "ωB97M-V against r²SCAN+rVV10": {"on_each_member's_sign": {"agree": 2, "disagree": 0}, "on_each_pair's_order": {"agree": 1, "disagree": 0}, "mean_difference": 0.17, "mean_absolute_difference_as_percent_of_the_mean_size": 53.1, "mean_absolute_difference_in_changes_between_members_as_percent_of_their_mean_size": 42.9}, "RPBE against r²SCAN+rVV10": {"on_each_member's_sign": {"agree": 3, "disagree": 0}, "on_each_pair's_order": {"agree": 3, "disagree": 0}, "mean_difference": 0.133, "mean_absolute_difference_as_percent_of_the_mean_size": 53.3, "mean_absolute_difference_in_changes_between_members_as_percent_of_their_mean_size": 11.4}}}, {"quantity": "the largest rise on the whole way from the reactants to the products, any desorption included, in eV", "methods_and_checks": [{"for": ["at the two atoms of one dimer (bare Ge and bare Ge)", "at the two atoms of one dimer (bare Si and bare Ge)"], "about": "Plane-wave PAW DFT on slabs in the DFT code, with no zero-point terms. A learned potential proposed the structures, r²SCAN+rVV10 converged them, and any other method is a single point on those. This sort of step missed our check against measurements. Against 3 measured activation energies of hydrides' and HCl's sticking on Si(001) and Ge(001), with zero-point terms added and the lowest of our mechanisms for each, r²SCAN+rVV10 was off by 0.33 eV on average (98% of their mean size), and too low in each. On the same structures the error was 0.26 eV (77%) in HSE06-D3(BJ), 0.21 eV (62%) in rev-vdW-DF2, 0.19 eV (57%) in RPBE. An apparent activation energy of sticking is only a rough measure of the saddle's energy from the gas. RPBE has no dispersion term, so can put a state that dispersion binds, as it does a large adsorbed molecule, far too high. The methods' agreement is therefore also counted without it."}, {"for": ["at the two atoms of one dimer (bare Si and bare Si)"], "about": "Plane-wave PAW DFT on slabs in the DFT code, with no zero-point terms. A learned potential proposed the structures, r²SCAN+rVV10 converged them, and any other method is a single point on those. This sort of step missed our check against measurements. Against 3 measured activation energies of hydrides' and HCl's sticking on Si(001) and Ge(001), with zero-point terms added and the lowest of our mechanisms for each, r²SCAN+rVV10 was off by 0.33 eV on average (98% of their mean size), and too low in each. On the same structures the error was 0.26 eV (77%) in HSE06-D3(BJ), 0.21 eV (62%) in rev-vdW-DF2, 0.19 eV (57%) in RPBE. An apparent activation energy of sticking is only a rough measure of the saddle's energy from the gas. RPBE has no dispersion term, so can put a state that dispersion binds, as it does a large adsorbed molecule, far too high. The methods' agreement is therefore also counted without it. A value “on a cluster” is a hybrid's on the slab, corrected to the named method on a cluster that is cut from it, and so isn't independent of that hybrid's."}], "members": [{"member": "at the two atoms of one dimer (bare Ge and bare Ge)", "r²SCAN+rVV10": 0.46, "HSE06-D3(BJ)": 0.49, "rev-vdW-DF2": 0.57, "RPBE": 0.73, "ωB97M-V": 0.69}, {"member": "at the two atoms of one dimer (bare Si and bare Ge)", "r²SCAN+rVV10": 0.18, "HSE06-D3(BJ)": 0.2, "rev-vdW-DF2": 0.26, "RPBE": 0.47, "ωB97M-V": 0.29}, {"member": "at the two atoms of one dimer (bare Si and bare Si)", "r²SCAN+rVV10": 0.11, "CCSD(T) on a cluster": 0.2, "HSE06-D3(BJ)": 0.09, "rev-vdW-DF2": 0.17, "RPBE": 0.37, "ωB97M-V on a cluster": 0.17}], "agreement": {"margin": 0.03, "all methods but RPBE and CCSD(T) on a cluster and ωB97M-V on a cluster": {"on_each_member's_sign": {"agree": 3, "disagree": 0}, "on_each_pair's_order": {"agree": 3, "disagree": 0}}, "all methods": {"on_each_member's_sign": {"agree": 3, "disagree": 0}, "on_each_pair's_order": {"agree": 3, "disagree": 0}}, "HSE06-D3(BJ) against r²SCAN+rVV10": {"on_each_member's_sign": {"agree": 3, "disagree": 0}, "on_each_pair's_order": {"agree": 3, "disagree": 0}, "mean_difference": 0.01, "mean_absolute_difference_as_percent_of_the_mean_size": 9.3, "mean_absolute_difference_in_changes_between_members_as_percent_of_their_mean_size": 14.3}, "rev-vdW-DF2 against r²SCAN+rVV10": {"on_each_member's_sign": {"agree": 3, "disagree": 0}, "on_each_pair's_order": {"agree": 3, "disagree": 0}, "mean_difference": 0.0833, "mean_absolute_difference_as_percent_of_the_mean_size": 33.3, "mean_absolute_difference_in_changes_between_members_as_percent_of_their_mean_size": 14.3}, "ωB97M-V against r²SCAN+rVV10": {"on_each_member's_sign": {"agree": 2, "disagree": 0}, "on_each_pair's_order": {"agree": 1, "disagree": 0}, "mean_difference": 0.17, "mean_absolute_difference_as_percent_of_the_mean_size": 53.1, "mean_absolute_difference_in_changes_between_members_as_percent_of_their_mean_size": 42.9}, "RPBE against r²SCAN+rVV10": {"on_each_member's_sign": {"agree": 3, "disagree": 0}, "on_each_pair's_order": {"agree": 3, "disagree": 0}, "mean_difference": 0.273, "mean_absolute_difference_as_percent_of_the_mean_size": 109.3, "mean_absolute_difference_in_changes_between_members_as_percent_of_their_mean_size": 8.6}}}, {"quantity": "the saddle's energy from the gas, in eV", "methods_and_checks": [{"for": ["at the two atoms of one dimer (bare Ge and bare Ge)", "at the two atoms of one dimer (bare Si and bare Ge)"], "about": "Plane-wave PAW DFT on slabs in the DFT code, with no zero-point terms. A learned potential proposed the structures, r²SCAN+rVV10 converged them, and any other method is a single point on those. This sort of step missed our check against measurements. Against 3 measured activation energies of hydrides' and HCl's sticking on Si(001) and Ge(001), with zero-point terms added and the lowest of our mechanisms for each, r²SCAN+rVV10 was off by 0.33 eV on average (98% of their mean size), and too low in each. On the same structures the error was 0.26 eV (77%) in HSE06-D3(BJ), 0.21 eV (62%) in rev-vdW-DF2, 0.19 eV (57%) in RPBE. An apparent activation energy of sticking is only a rough measure of the saddle's energy from the gas. RPBE has no dispersion term, so can put a state that dispersion binds, as it does a large adsorbed molecule, far too high. The methods' agreement is therefore also counted without it."}, {"for": ["at the two atoms of one dimer (bare Si and bare Si)"], "about": "Plane-wave PAW DFT on slabs in the DFT code, with no zero-point terms. A learned potential proposed the structures, r²SCAN+rVV10 converged them, and any other method is a single point on those. This sort of step missed our check against measurements. Against 3 measured activation energies of hydrides' and HCl's sticking on Si(001) and Ge(001), with zero-point terms added and the lowest of our mechanisms for each, r²SCAN+rVV10 was off by 0.33 eV on average (98% of their mean size), and too low in each. On the same structures the error was 0.26 eV (77%) in HSE06-D3(BJ), 0.21 eV (62%) in rev-vdW-DF2, 0.19 eV (57%) in RPBE. An apparent activation energy of sticking is only a rough measure of the saddle's energy from the gas. RPBE has no dispersion term, so can put a state that dispersion binds, as it does a large adsorbed molecule, far too high. The methods' agreement is therefore also counted without it. A value “on a cluster” is a hybrid's on the slab, corrected to the named method on a cluster that is cut from it, and so isn't independent of that hybrid's."}], "members": [{"member": "at the two atoms of one dimer (bare Ge and bare Ge)", "r²SCAN+rVV10": 0.03, "HSE06-D3(BJ)": -0.05, "rev-vdW-DF2": 0.17, "RPBE": 0.73, "ωB97M-V": 0.15}, {"member": "at the two atoms of one dimer (bare Si and bare Ge)", "r²SCAN+rVV10": -0.21, "HSE06-D3(BJ)": -0.33, "rev-vdW-DF2": -0.1, "RPBE": 0.47, "ωB97M-V": -0.15}, {"member": "at the two atoms of one dimer (bare Si and bare Si)", "r²SCAN+rVV10": -0.23, "CCSD(T) on a cluster": -0.1, "HSE06-D3(BJ)": -0.4, "rev-vdW-DF2": -0.16, "RPBE": 0.37, "ωB97M-V on a cluster": -0.23}], "agreement": {"margin": 0.03, "all methods but RPBE and CCSD(T) on a cluster and ωB97M-V on a cluster": {"on_each_member's_sign": {"agree": 2, "disagree": 1}, "on_each_pair's_order": {"agree": 2, "disagree": 0, "too_close_to_tell": 1}}, "all methods": {"on_each_member's_sign": {"agree": 0, "disagree": 3}, "on_each_pair's_order": {"agree": 2, "disagree": 0, "too_close_to_tell": 1}}, "HSE06-D3(BJ) against r²SCAN+rVV10": {"on_each_member's_sign": {"agree": 2, "disagree": 0, "too_close_to_tell": 1}, "on_each_pair's_order": {"agree": 2, "disagree": 0, "too_close_to_tell": 1}, "mean_difference": -0.123, "mean_absolute_difference_as_percent_of_the_mean_size": 78.7, "mean_absolute_difference_in_changes_between_members_as_percent_of_their_mean_size": 34.6}, "rev-vdW-DF2 against r²SCAN+rVV10": {"on_each_member's_sign": {"agree": 2, "disagree": 0, "too_close_to_tell": 1}, "on_each_pair's_order": {"agree": 2, "disagree": 0, "too_close_to_tell": 1}, "mean_difference": 0.107, "mean_absolute_difference_as_percent_of_the_mean_size": 68.1, "mean_absolute_difference_in_changes_between_members_as_percent_of_their_mean_size": 26.9}, "ωB97M-V against r²SCAN+rVV10": {"on_each_member's_sign": {"agree": 1, "disagree": 0, "too_close_to_tell": 1}, "on_each_pair's_order": {"agree": 1, "disagree": 0}, "mean_difference": 0.09, "mean_absolute_difference_as_percent_of_the_mean_size": 75.0, "mean_absolute_difference_in_changes_between_members_as_percent_of_their_mean_size": 25.0}, "RPBE against r²SCAN+rVV10": {"on_each_member's_sign": {"agree": 0, "disagree": 2, "too_close_to_tell": 1}, "on_each_pair's_order": {"agree": 2, "disagree": 0, "too_close_to_tell": 1}, "mean_difference": 0.66, "mean_absolute_difference_as_percent_of_the_mean_size": 421.3, "mean_absolute_difference_in_changes_between_members_as_percent_of_their_mean_size": 38.5}}}, {"quantity": "the adsorption energy, in eV", "methods_and_checks": [{"for": ["at the two atoms of one dimer (bare Ge and bare Ge)", "at the two atoms of one dimer (bare Si and bare Ge)"], "about": "Plane-wave PAW DFT on slabs in the DFT code, with no zero-point terms. A learned potential proposed the structures, r²SCAN+rVV10 converged them, and any other method is a single point on those. This sort of step missed our check against measurements. Against 3 measured activation energies of hydrides' and HCl's sticking on Si(001) and Ge(001), with zero-point terms added and the lowest of our mechanisms for each, r²SCAN+rVV10 was off by 0.33 eV on average (98% of their mean size), and too low in each. On the same structures the error was 0.26 eV (77%) in HSE06-D3(BJ), 0.21 eV (62%) in rev-vdW-DF2, 0.19 eV (57%) in RPBE. An apparent activation energy of sticking is only a rough measure of the saddle's energy from the gas. RPBE has no dispersion term, so can put a state that dispersion binds, as it does a large adsorbed molecule, far too high. The methods' agreement is therefore also counted without it."}, {"for": ["at the two atoms of one dimer (bare Si and bare Si)"], "about": "Plane-wave PAW DFT on slabs in the DFT code, with no zero-point terms. A learned potential proposed the structures, r²SCAN+rVV10 converged them, and any other method is a single point on those. This sort of step missed our check against measurements. Against 3 measured activation energies of hydrides' and HCl's sticking on Si(001) and Ge(001), with zero-point terms added and the lowest of our mechanisms for each, r²SCAN+rVV10 was off by 0.33 eV on average (98% of their mean size), and too low in each. On the same structures the error was 0.26 eV (77%) in HSE06-D3(BJ), 0.21 eV (62%) in rev-vdW-DF2, 0.19 eV (57%) in RPBE. An apparent activation energy of sticking is only a rough measure of the saddle's energy from the gas. RPBE has no dispersion term, so can put a state that dispersion binds, as it does a large adsorbed molecule, far too high. The methods' agreement is therefore also counted without it. A value “on a cluster” is a hybrid's on the slab, corrected to the named method on a cluster that is cut from it, and so isn't independent of that hybrid's."}], "members": [{"member": "at the two atoms of one dimer (bare Ge and bare Ge)", "r²SCAN+rVV10": -0.42, "HSE06-D3(BJ)": -0.54, "rev-vdW-DF2": -0.4, "RPBE": 0.12, "ωB97M-V": -0.55}, {"member": "at the two atoms of one dimer (bare Si and bare Ge)", "r²SCAN+rVV10": -0.39, "HSE06-D3(BJ)": -0.52, "rev-vdW-DF2": -0.36, "RPBE": 0.15, "ωB97M-V": -0.44}, {"member": "at the two atoms of one dimer (bare Si and bare Si)", "r²SCAN+rVV10": -0.35, "CCSD(T) on a cluster": -0.3, "HSE06-D3(BJ)": -0.49, "rev-vdW-DF2": -0.33, "RPBE": 0.15, "ωB97M-V on a cluster": -0.4}], "agreement": {"margin": 0.03, "all methods but RPBE and CCSD(T) on a cluster and ωB97M-V on a cluster": {"on_each_member's_sign": {"agree": 3, "disagree": 0}, "on_each_pair's_order": {"agree": 1, "disagree": 0, "too_close_to_tell": 2}}, "all methods": {"on_each_member's_sign": {"agree": 0, "disagree": 3}, "on_each_pair's_order": {"agree": 0, "disagree": 0, "too_close_to_tell": 3}}, "HSE06-D3(BJ) against r²SCAN+rVV10": {"on_each_member's_sign": {"agree": 3, "disagree": 0}, "on_each_pair's_order": {"agree": 1, "disagree": 0, "too_close_to_tell": 2}, "mean_difference": -0.13, "mean_absolute_difference_as_percent_of_the_mean_size": 33.6, "mean_absolute_difference_in_changes_between_members_as_percent_of_their_mean_size": 28.6}, "rev-vdW-DF2 against r²SCAN+rVV10": {"on_each_member's_sign": {"agree": 3, "disagree": 0}, "on_each_pair's_order": {"agree": 1, "disagree": 0, "too_close_to_tell": 2}, "mean_difference": 0.0233, "mean_absolute_difference_as_percent_of_the_mean_size": 6.0, "mean_absolute_difference_in_changes_between_members_as_percent_of_their_mean_size": 14.3}, "ωB97M-V against r²SCAN+rVV10": {"on_each_member's_sign": {"agree": 2, "disagree": 0}, "on_each_pair's_order": {"agree": 0, "disagree": 0, "too_close_to_tell": 1}, "mean_difference": -0.09, "mean_absolute_difference_as_percent_of_the_mean_size": 22.2, "mean_absolute_difference_in_changes_between_members_as_percent_of_their_mean_size": null}, "RPBE against r²SCAN+rVV10": {"on_each_member's_sign": {"agree": 0, "disagree": 3}, "on_each_pair's_order": {"agree": 0, "disagree": 0, "too_close_to_tell": 3}, "mean_difference": 0.527, "mean_absolute_difference_as_percent_of_the_mean_size": 136.2, "mean_absolute_difference_in_changes_between_members_as_percent_of_their_mean_size": 57.1}}}, {"quantity": "the reaction energy, in eV", "methods_and_checks": [{"for": ["at the two atoms of one dimer (bare Ge and bare Ge)", "at the two atoms of one dimer (bare Si and bare Ge)"], "about": "Plane-wave PAW DFT on slabs in the DFT code, with no zero-point terms. A learned potential proposed the structures, r²SCAN+rVV10 converged them, and any other method is a single point on those. This sort of step missed our check against measurements. Against 3 measured activation energies of hydrides' and HCl's sticking on Si(001) and Ge(001), with zero-point terms added and the lowest of our mechanisms for each, r²SCAN+rVV10 was off by 0.33 eV on average (98% of their mean size), and too low in each. On the same structures the error was 0.26 eV (77%) in HSE06-D3(BJ), 0.21 eV (62%) in rev-vdW-DF2, 0.19 eV (57%) in RPBE. An apparent activation energy of sticking is only a rough measure of the saddle's energy from the gas. RPBE has no dispersion term, so can put a state that dispersion binds, as it does a large adsorbed molecule, far too high. The methods' agreement is therefore also counted without it."}, {"for": ["at the two atoms of one dimer (bare Si and bare Si)"], "about": "Plane-wave PAW DFT on slabs in the DFT code, with no zero-point terms. A learned potential proposed the structures, r²SCAN+rVV10 converged them, and any other method is a single point on those. This sort of step missed our check against measurements. Against 3 measured activation energies of hydrides' and HCl's sticking on Si(001) and Ge(001), with zero-point terms added and the lowest of our mechanisms for each, r²SCAN+rVV10 was off by 0.33 eV on average (98% of their mean size), and too low in each. On the same structures the error was 0.26 eV (77%) in HSE06-D3(BJ), 0.21 eV (62%) in rev-vdW-DF2, 0.19 eV (57%) in RPBE. An apparent activation energy of sticking is only a rough measure of the saddle's energy from the gas. RPBE has no dispersion term, so can put a state that dispersion binds, as it does a large adsorbed molecule, far too high. The methods' agreement is therefore also counted without it. A value “on a cluster” is a hybrid's on the slab, corrected to the named method on a cluster that is cut from it, and so isn't independent of that hybrid's."}], "members": [{"member": "at the two atoms of one dimer (bare Ge and bare Ge)", "r²SCAN+rVV10": -1.92, "HSE06-D3(BJ)": -2.06, "rev-vdW-DF2": -1.6, "RPBE": -1.01, "ωB97M-V": -2.05}, {"member": "at the two atoms of one dimer (bare Si and bare Ge)", "r²SCAN+rVV10": -2.23, "HSE06-D3(BJ)": -2.36, "rev-vdW-DF2": -1.96, "RPBE": -1.37, "ωB97M-V": -2.36}, {"member": "at the two atoms of one dimer (bare Si and bare Si)", "r²SCAN+rVV10": -2.48, "CCSD(T) on a cluster": -2.48, "HSE06-D3(BJ)": -2.62, "rev-vdW-DF2": -2.28, "RPBE": -1.7, "ωB97M-V on a cluster": -2.54}], "agreement": {"margin": 0.03, "all methods but RPBE and CCSD(T) on a cluster and ωB97M-V on a cluster": {"on_each_member's_sign": {"agree": 3, "disagree": 0}, "on_each_pair's_order": {"agree": 3, "disagree": 0}}, "all methods": {"on_each_member's_sign": {"agree": 3, "disagree": 0}, "on_each_pair's_order": {"agree": 3, "disagree": 0}}, "HSE06-D3(BJ) against r²SCAN+rVV10": {"on_each_member's_sign": {"agree": 3, "disagree": 0}, "on_each_pair's_order": {"agree": 3, "disagree": 0}, "mean_difference": -0.137, "mean_absolute_difference_as_percent_of_the_mean_size": 6.2, "mean_absolute_difference_in_changes_between_members_as_percent_of_their_mean_size": 1.8}, "rev-vdW-DF2 against r²SCAN+rVV10": {"on_each_member's_sign": {"agree": 3, "disagree": 0}, "on_each_pair's_order": {"agree": 3, "disagree": 0}, "mean_difference": 0.263, "mean_absolute_difference_as_percent_of_the_mean_size": 11.9, "mean_absolute_difference_in_changes_between_members_as_percent_of_their_mean_size": 21.4}, "ωB97M-V against r²SCAN+rVV10": {"on_each_member's_sign": {"agree": 2, "disagree": 0}, "on_each_pair's_order": {"agree": 1, "disagree": 0}, "mean_difference": -0.13, "mean_absolute_difference_as_percent_of_the_mean_size": 6.3, "mean_absolute_difference_in_changes_between_members_as_percent_of_their_mean_size": 0.0}, "RPBE against r²SCAN+rVV10": {"on_each_member's_sign": {"agree": 3, "disagree": 0}, "on_each_pair's_order": {"agree": 3, "disagree": 0}, "mean_difference": 0.85, "mean_absolute_difference_as_percent_of_the_mean_size": 38.5, "mean_absolute_difference_in_changes_between_members_as_percent_of_their_mean_size": 23.2}}}]}